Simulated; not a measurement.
{"series": "The Ni adatom on NiSi2 (fluorite)", "what_changes": "the face", "about": "These values are gathered from the members' own records, and the series may have further members that aren't given here. A pair of members is compared in the methods that have both. The methods disagree on it if two put it in opposite orders, each by more than any stated margin, and it's otherwise too close to tell if one is within that margin. Signs are counted likewise. A percentage is null where the mean size is within the margin. Agreement between methods doesn't show that they're right.", "quantities": [{"quantity": "its migration barrier in the easiest direction, in eV", "methods_and_checks": ["Plane-wave DFT, on the structures of each member's meta-GGA, which began from a learned potential's search. PBEsol and RPBE are single points. A migration barrier is the highest saddle of the lowest route found on which the defect advances without end, over the lowest form that has the same atoms, which needn't lie on that route. The faces are bare and relaxed, and are ideal cuts unless a note says otherwise. A plane's energy here is the mean of an ideal cut's two sides, so a single face of another plane can be lower. This method missed its lab check. The main method differed from 11 measured barriers of a metal's own adatom, on faces of Al, Cu, Ir, Rh and W, by 22% on average (9 too high), and gave no value for 1 more. Our limit for passing is 20%. Vacancies, formation energies and compounds' faces are unchecked."], "members": [{"member": "(110)", "note": "Its cell has 90 sites. In r²SCAN the Ni vacancy on (110) forms for under 0.15 eV, so in equilibrium this face wouldn't stay as it was cut. In r²SCAN the Si adatom on (110) forms for under 0.15 eV, so in equilibrium this face wouldn't stay as it was cut.", "r²SCAN": 1.21, "PBEsol": 1.43, "RPBE": 1.05}, {"member": "(111)", "note": "Its cell has 81 sites. In r²SCAN the Si adatom on (111) forms for under 0.15 eV, so in equilibrium this face wouldn't stay as it was cut.", "r²SCAN": 1.58, "PBEsol": 1.61, "RPBE": 1.33}, {"member": "(311)", "note": "Its cell has 85 sites. In r²SCAN the Ni adatom on (311) rests at 0 K as Ni on Si's site and Si adatom, which is 0.09 eV lower, and its barrier counts from there. From the route's own lowest form its barrier is 0.77 eV in r²SCAN. The potential's search left paths untried or unsettled that might be lower. On the potential it also had a lower form that was too wide, deep or tangled to be followed. In r²SCAN the Ni vacancy on (311) forms for under 0.15 eV, so in equilibrium this face wouldn't stay as it was cut. In r²SCAN the Si adatom on (311) forms for under 0.15 eV, so in equilibrium this face wouldn't stay as it was cut. In r²SCAN the Si vacancy on (311) forms for under 0.15 eV, so in equilibrium this face wouldn't stay as it was cut.", "r²SCAN": 0.85, "PBEsol": 0.76, "RPBE": 0.81}, {"member": "(331)", "note": "Its cell has 69 sites. From the route's own lowest form its barrier is 1.47 eV in r²SCAN. In r²SCAN the Ni vacancy on (331) forms for under 0.15 eV, so in equilibrium this face wouldn't stay as it was cut. In r²SCAN the Si adatom on (331) forms for under 0.15 eV, so in equilibrium this face wouldn't stay as it was cut.", "r²SCAN": 1.64, "PBEsol": 1.65, "RPBE": 1.33}], "agreement": {"margin": 0.05, "all methods": {"on_each_member's_sign": {"agree": 4, "disagree": 0}, "on_each_pair's_order": {"agree": 5, "disagree": 0, "too_close_to_tell": 1}}, "PBEsol against r²SCAN": {"on_each_member's_sign": {"agree": 4, "disagree": 0}, "on_each_pair's_order": {"agree": 5, "disagree": 0, "too_close_to_tell": 1}, "mean_difference": 0.0425, "mean_absolute_difference_as_percent_of_the_mean_size": 6.6, "mean_absolute_difference_in_changes_between_members_as_percent_of_their_mean_size": 34.7}, "RPBE against r²SCAN": {"on_each_member's_sign": {"agree": 4, "disagree": 0}, "on_each_pair's_order": {"agree": 5, "disagree": 0, "too_close_to_tell": 1}, "mean_difference": -0.19, "mean_absolute_difference_as_percent_of_the_mean_size": 14.4, "mean_absolute_difference_in_changes_between_members_as_percent_of_their_mean_size": 32.8}}}, {"quantity": "its activation energy in the easiest direction, with its effective formation from the bulk at the exact composition, in eV", "methods_and_checks": ["Plane-wave DFT, on the structures of each member's meta-GGA, which began from a learned potential's search. PBEsol and RPBE are single points. A migration barrier is the highest saddle of the lowest route found on which the defect advances without end, over the lowest form that has the same atoms, which needn't lie on that route. The faces are bare and relaxed, and are ideal cuts unless a note says otherwise. A plane's energy here is the mean of an ideal cut's two sides, so a single face of another plane can be lower. This method missed its lab check. The main method differed from 11 measured barriers of a metal's own adatom, on faces of Al, Cu, Ir, Rh and W, by 22% on average (9 too high), and gave no value for 1 more. Our limit for passing is 20%. Vacancies, formation energies and compounds' faces are unchecked."], "members": [{"member": "(110)", "note": "Its cell has 90 sites. In r²SCAN the Ni vacancy on (110) forms for under 0.15 eV, so in equilibrium this face wouldn't stay as it was cut. In r²SCAN the Si adatom on (110) forms for under 0.15 eV, so in equilibrium this face wouldn't stay as it was cut.", "r²SCAN": 2.77, "PBEsol": 2.4, "RPBE": 2.08}, {"member": "(111)", "note": "Its cell has 81 sites. In r²SCAN the Si adatom on (111) forms for under 0.15 eV, so in equilibrium this face wouldn't stay as it was cut.", "r²SCAN": 3.12, "PBEsol": 2.73, "RPBE": 2.31}, {"member": "(311)", "note": "Its cell has 85 sites. In r²SCAN the Ni adatom on (311) rests at 0 K as Ni on Si's site and Si adatom, which is 0.09 eV lower, and its barrier counts from there. From the route's own lowest form its barrier is 0.77 eV in r²SCAN. The potential's search left paths untried or unsettled that might be lower. On the potential it also had a lower form that was too wide, deep or tangled to be followed. In r²SCAN the Ni vacancy on (311) forms for under 0.15 eV, so in equilibrium this face wouldn't stay as it was cut. In r²SCAN the Si adatom on (311) forms for under 0.15 eV, so in equilibrium this face wouldn't stay as it was cut. In r²SCAN the Si vacancy on (311) forms for under 0.15 eV, so in equilibrium this face wouldn't stay as it was cut.", "r²SCAN": 1.75, "PBEsol": 1.44, "RPBE": 1.16}, {"member": "(331)", "note": "Its cell has 69 sites. From the route's own lowest form its barrier is 1.47 eV in r²SCAN. In r²SCAN the Ni vacancy on (331) forms for under 0.15 eV, so in equilibrium this face wouldn't stay as it was cut. In r²SCAN the Si adatom on (331) forms for under 0.15 eV, so in equilibrium this face wouldn't stay as it was cut.", "r²SCAN": 2.99, "PBEsol": 2.6, "RPBE": 2.17}], "agreement": {"margin": 0.05, "all methods": {"on_each_member's_sign": {"agree": 4, "disagree": 0}, "on_each_pair's_order": {"agree": 6, "disagree": 0}}, "PBEsol against r²SCAN": {"on_each_member's_sign": {"agree": 4, "disagree": 0}, "on_each_pair's_order": {"agree": 6, "disagree": 0}, "mean_difference": -0.365, "mean_absolute_difference_as_percent_of_the_mean_size": 13.7, "mean_absolute_difference_in_changes_between_members_as_percent_of_their_mean_size": 6.0}, "RPBE against r²SCAN": {"on_each_member's_sign": {"agree": 4, "disagree": 0}, "on_each_pair's_order": {"agree": 6, "disagree": 0}, "mean_difference": -0.728, "mean_absolute_difference_as_percent_of_the_mean_size": 27.4, "mean_absolute_difference_in_changes_between_members_as_percent_of_their_mean_size": 18.7}}}]}